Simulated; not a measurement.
{"formula": "MgAm2VO6", "space_group": "C2/m", "property": "orbital make-up of the electronic states", "method": {"name": "r²SCAN+U (U = 1 eV on V), with Löwdin's projections of the states", "program": "our DFT code", "known_error": "In our tests on eleven compounds of Cr to Ni, VASP's U, which acts on other orbitals than our DFT code's, gave the d states 1 to 9 points more of the valence edge, in one made the lowest empty state another band's, and moved the d states' centre up by up to 0.4 eV and the anion's p down by up to 0.6 in the five where those were compared, while another choice of orbitals often changes a share by 10 to 60% of itself."}, "notes": ["Our DFT code projects the states on free atoms' orbitals, made orthogonal by Löwdin's method, and our own script averages over energy, so counts and shares are approximate.", "A shell's centre is the mean energy of the middle 80% of its filled states, over all its element's atoms, and its marks are the means around their 10% and 90% points. Its count includes its share of the bonds, so a formally empty shell has one too.", "What a shell has below the lowest energy that is counted, as in the 2s bands of N, O and F, is left out, so its count can be short.", "Energies are from the valence-band top, and states are counted down to −12 eV. A shell may have gaps between its marks, so its centre is a mean and needn't be a level. Weight in a distant band can pull a mark far out, and the centre too.", "The U lowers the filled states of the shell that it acts on and raises the empty ones, so these figures depend on its size.", "In reality the 5f states of Am are much changed by spin–orbit coupling and by correlation, which are left out, so their figures are only a rough guide.", "The shares of the highest filled and the lowest empty state are means over any states that are degenerate with them. Those within 0.3 eV can differ, since a flatter band nearby can outweigh that state.", "The rest of the states lies in shells that aren't named, such as most elements' outer s, or in no orbital, as between the atoms. Most metals' empty p shells aren't projected on, so their neighbours' counts and shares take in part of that weight.", "The d shell of Am is wide enough to take in part of the neighbours' states, so its weight in the filled states can be too high.", "The remaining notes are on the crystal's structure and ground state.", "Nearly all the compounds of Am from which the hull is built are copies of like elements' compounds, so a missing competing phase is likelier than usual.", "A partly filled 5f shell has several states in r²SCAN, and a calculation can end in one that is up to 0.1 eV per atom above the lowest, with another gap and another ranking of the magnetic orders. In our tests against measurement, r²SCAN bound trivalent americium too weakly, by about 0.8 eV for each Am atom, and tetravalent by 0.4. So it can make americium divalent where it really isn't.", "The ground state's moments on americium are the spins alone, without the orbital moments that spin–orbit coupling brings. In trivalent americium, the usual kind, the orbital moment cancels the spin, so americium may really have no moment.", "r²SCAN puts the filled 5f levels of americium too high and the empty ones too low, so the real gap may be much wider than r²SCAN's, as it was by 1.5 to 2 eV in our tests of three dioxides.", "With spin–orbit coupling a gap in r²SCAN+U is usually too narrow, so it needn't be nearer the real one than the gap without.", "r²SCAN+U can choose the wrong magnetic order, or give one to a crystal that really has none.", "With a U, an order of the d orbitals can distort a crystal far more than it really does."], "caution": "The crystal's structure or ground state is in some doubt; see the notes after the results.", "values": {"filled_shells": {"Am 6d": {"electrons_per_atom": 1.2, "centre_eV": -4.64, "lower_mark_eV": -6.1, "upper_mark_eV": -2.5}, "Am 5f": {"electrons_per_atom": 6.2, "centre_eV": -0.96, "lower_mark_eV": -2.6, "upper_mark_eV": -0.3}, "V 3d": {"electrons_per_atom": 2.9, "centre_eV": -4.06, "lower_mark_eV": -6.1, "upper_mark_eV": -0.5}, "O 2p": {"electrons_per_atom": 4.9, "centre_eV": -4.01, "lower_mark_eV": -5.8, "upper_mark_eV": -2.4}}, "shares_within_0.3_eV_of_the_valence_band_top_percent": {"Am 5f": 64, "O 2p": 17, "V 3d": 15, "Am 6d": 2, "the rest": 2}, "shares_within_0.3_eV_of_the_conduction_band_bottom_percent": {"Am 5f": 84, "O 2p": 7, "V 3d": 4, "Am 6d": 3, "the rest": 1}, "shares_of_the_highest_filled_state_percent": {"Am 5f": 75, "O 2p": 22, "Am 6d": 1, "the rest": 1}, "shares_of_the_lowest_empty_state_percent": {"Am 5f": 91, "O 2p": 4, "Am 6d": 2, "V 3d": 1, "the rest": 2}, "other_spins_edge_below_the_valence_band_top_eV": 2.01, "other_spins_edge_above_the_conduction_band_bottom_eV": 1.5, "top_and_bottom_have_opposite_spins": false}, "structure": {"cell": {"a": 9.395, "b": 5.471, "c": 5.568, "beta": 125.91}, "sites": [["Mg", "2a", 0, 0, 0], ["Am", "4i", 0.2504, 0, 0.7678], ["V", "2d", 0, 0.5, 0.5], ["O", "4i", 0.2632, 0, 0.3546], ["O", "8j", 0.0544, 0.2539, 0.7992]], "relaxed_in": "r²SCAN+U (U = 1 eV on V)", "starting_structure": "a guess, made by putting other elements into another crystal's structure, with its cell estimated from like compounds, by learned potentials and a fit to DFT's volumes"}, "ground_state": {"method": "r²SCAN+U", "program": "our DFT code", "energy_above_hull_meV_per_atom": 35, "magnetic_order": "ferromagnetic", "kind_of_order_is_decided_in_this_method": false}, "notes_on_the_results": {"notes": ["The remaining notes are on the crystal's structure and ground state.", "The crystal's relaxation began in space group R-3 with 10 atoms in the primitive cell, and didn't keep that symmetry.", "The magnetic order is undecided, since the lowest states are too close to rank with confidence.", "The gap depends on the order: in r²SCAN+U and on the same k-points, another state, with opposed spins and no net moment, has a gap that is 0.30 eV wider.", "The electrons with a U may settle in several states, and this is the lowest that a search found in this cell."]}, "run_times": {"this_property": ["Our DFT code, r²SCAN+U single point with density of states (10 atoms, 392 k-points, 2,184-point k-mesh for the density of states, spin-polarised): 3.0 min on 16 vCPUs (Intel Xeon)."]}}